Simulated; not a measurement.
{"formula": "PdTe2", "space_group": "P-3m1", "property": "relaxed structure and ground state", "method": {"name": "rev-vdW-DF2", "program": "VASP 6.6.1", "in_general": "The crystal is relaxed with density functional theory in VASP, a plane-wave PAW code, using rev-vdW-DF2, a nonlocal van der Waals functional, with spin. DFT starts from a learned potential's guess (PET-MAD or PET-OMat) where that lies near the starting structure, and from the starting structure too where the guess goes far. A few collinear magnetic orders are tried wherever a moment survives, and the relaxation keeps the starting symmetry unless such an order lowers it. All this is at 0 K, for perfectly ordered crystals, without zero-point energy, spin–orbit coupling or a Hubbard U. VASP gives the energies, forces and stresses, and our own optimiser moves the atoms and the cell, with the stress corrected for the finite cutoff."}, "values": {"volume_Å3_per_atom": 24.72, "density_g_per_cm3": 8.1, "formation_energy_eV_per_atom": -0.335, "band_gap_eV": 0.0, "magnetic_order": "none"}, "structure": {"cell": {"a": 4.076, "c": 5.156}, "sites": [["Pd", "1a", 0, 0, 0], ["Te", "2d", "1/3", "2/3", 0.267]], "relaxed_in": "rev-vdW-DF2", "starting_structure": "a measured one from the Crystallography Open Database", "before_relaxation": {"space_group": "P-3m1", "cell": {"a": 4.024, "c": 5.113}, "sites": [["Pd", "1a", 0, 0, 0], ["Te", "2d", "1/3", "2/3", 0.2663]]}}, "measured": ["Measured at 113 K: a = 4.024 Å and c = 5.113 Å (Pell et al., Acta Crystallographica C, 1996; COD 2004955). The relaxed volume is 3.5% larger. In the measured cell, the relaxed fractional coordinates put every atom within 0.01 Å of its measured place."], "notes_on_the_results": {"notes": ["Relaxed PdTe₂: space group P-3m1, 3 atoms in the primitive cell, 24.72 Å³ per atom, 8.10 g/cm³", "Neighbours: Pd has 6 Te at 2.73 Å [PdTe₆ octahedron, angles 83 to 97°]. Te has 3 Pd at 2.73 Å.", "The strongest bonds, judged by their lengths, form layers, and the shortest contact between those is Te–Te at 3.36 Å.", "Formation energy: −0.335 eV per atom, from fcc Pd (space group Fm-3m, ferromagnetic in rev-vdW-DF2, unlike the real metal) and trigonal Te (space group P3_121).", "Magnetism: no moments. No lower state came from starting with parallel spins.", "Band gap (rev-vdW-DF2): none, so it is a metal. The density of states at the Fermi level, averaged over about 0.1 eV, is 0.50 per eV per atom."]}, "run_times": {"this_calculation": ["VASP, rev-vdW-DF2 single point, 3 runs (3 atoms, light settings): from 21 s (72 k-points, spin-polarised) to 46 s (384 k-points, spin-polarised) on 16 vCPUs, summing to 1.8 min.", "The learned potential PET-OMat, finite-difference Hessian to precondition DFT's relaxation, 2 runs (3 atoms): 6 to 10 s each on 4 vCPUs (AMD EPYC).", "VASP, rev-vdW-DF2 relaxation, 2 runs (3 atoms): 2.4 min (288 k-points, 5 steps) and 4.7 min (1,764 k-points, 4 steps) on 16 vCPUs.", "VASP, rev-vdW-DF2 single point with band energies (3 atoms, 800 k-points, bands at 208 k-points): 42 s on 16 vCPUs (AMD EPYC).", "Together these used 2.6 vCPU-hours."]}}